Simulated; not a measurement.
{"reaction": "[InH2(OH)]2 → 2 InH2(OH)", "what": "Splitting the dimer of dihydrido(hydroxo)indium, in the gas", "ligands": {"OH": "hydroxo"}, "about": "Each species is calculated as one uncharged molecule in vacuum, in its lowest form found, whatever its form in a real solid, liquid or vapour. Molecules are chosen to fill series, and some have never been made.", "series": ["Splitting the dimer of MH2(OH), in the gas", "Splitting the dimer of In(OH)Z2, in the gas", "Splitting the dimer of InH2Z, in the gas"], "method": {"program": "The DFT code, in Gaussian basis sets, with all electrons and scalar relativity (X2C).", "structures": "Shapes, conformers and spins were searched with the learned potential OrbMol-v2. The lowest few of each spin were then relaxed in PBE0-D3(BJ), which also gave the harmonic vibrations. That used x2c-TZVPPall on C and H, and the energies' basis on other atoms.", "energies": "Single points on those structures, each with a search for lower electronic states, in x2c-TZVPPall (quadruple zeta from K on) with added diffuse functions, and with no counterpoise correction. Open shells are unrestricted, and so is a singlet where that lowers it. Each species has the spin that is lowest in ωB97M-V, which is the main method. ωB97M(2) is a double hybrid.", "CCSD(T)": "On restricted Hartree–Fock orbitals, in x2c-TZVPPall, plus MP2's change on going to x2c-QZVPPall with added diffuse functions. Hf to Hg instead have cc-pwCVTZ-PP and cc-pwCVQZ-PP, with core potentials. The valence is correlated, with any shells just under it, and the rest is frozen. It isn't extrapolated to a complete basis.", "thermal_terms": "An ideal gas at 1 bar, of rigid rotors with PBE0-D3(BJ)'s unscaled harmonic vibrations. The entropy of modes under about 100 cm⁻¹ is damped by Grimme's formula. Only one conformer counts, so entropies and free energies of floppy molecules are rough. All the methods share these terms, and the spin–orbit shift.", "charges_and_bond_orders": "Intrinsic charges and spin populations come from the DFT code's own form of intrinsic atomic orbitals, and bond orders are Wiberg–Mayer indices in similar orbitals.", "spin_orbit_coupling": "Its shift is that of self-consistent two-component PBE0, in a triple-zeta basis with spin–orbit core potentials on heavy atoms. A light degenerate radical has its first-order lowering instead, and a free F, Cl or Br atom has its hydride's shift plus that lowering (an atom's from the DFT code's built-in PBE atom)."}, "check_against_measurements": "This reaction counts as unchecked, as the check had too few cases like it. On 20 measured enthalpies of splitting dimers (halides of Li, Na, K, Al, Ga, In, Sn and Fe, and Al2Me6), ωB97M-V is off by a mean of 5 kJ/mol (3.1%), and passes the marks that were set beforehand.", "check_of_the_search": "Of 139 random reactions that were searched again, with 2.5 times the effort and other random starts, 0 of 263 species and 2 of 32 saddles came out over 4 kJ/mol lower. The largest fall in a barrier was 41 kJ/mol (13%). The reaction enthalpies moved by a mean of 0.1 kJ/mol (0.04%). That leaves out 1 whose repeat hadn't ended.", "products_less_reactants": {"enthalpy_at_298_K_kJ_per_mol": {"ωB97M-V": 202.4, "PBE0-D3(BJ)": 193.6, "r²SCAN-D4": 203.1, "ωB97M(2)": 203.5, "CCSD(T)": 203.5}, "agreement": "The 5 values agree on its sign. They span 10 kJ/mol, or 5% of ωB97M-V's.", "its_parts_kJ_per_mol": {"ωB97M-V electronic energy": 209.9, "spin–orbit shift": -0.3, "PBE0-D3(BJ) zero-point energy": -9.2, "heating to 298 K": 2.1}, "PBE0-D3(BJ)_entropy_at_298_K_J_per_mol_K": 180, "ωB97M-V_Gibbs_energy_at_1_bar_kJ_per_mol": {"298 K": 149, "500 K": 112, "700 K": 76}, "D3(BJ)_dispersion's_part_of_PBE0's_value_kJ_per_mol": 9.1}, "ceilings_on_the_rate": {"method": "A rough ceiling, as no path was searched: the equilibrium constant, times the rate at which the two products would rejoin if every collision of hard spheres 5 Å across did so, and at most kT/h. A barrier to rejoining, a change of spin or the need to line up makes the real rate lower, perhaps by powers of ten. It's the forward rate alone, in the high-pressure limit, so a small molecule at a reactor's pressure can be far slower, and a surface far faster. The rates aren't checked against measurements, and an error of 10 kJ/mol changes one 8-fold at 300 °C. The methods share their entropies, whose error can be tenfold too, and isn't in the spread.", "200 °C": {"log10_of_the_rate_per_s": {"ωB97M-V": -3.5, "PBE0-D3(BJ)": -2.6, "r²SCAN-D4": -3.6, "ωB97M(2)": -3.6, "CCSD(T)": -3.6}, "spread_across_methods_in_powers_of_ten": 1.1, "in_ωB97M-V": {"set_by": "the products' parting", "ΔH_kJ_per_mol": 200, "log10_of_the_prefactor_of_exp(−ΔH/RT)_per_s": 18.6}}, "300 °C": {"log10_of_the_rate_per_s": {"ωB97M-V": 0.3, "PBE0-D3(BJ)": 1.1, "r²SCAN-D4": 0.2, "ωB97M(2)": 0.2, "CCSD(T)": 0.2}, "spread_across_methods_in_powers_of_ten": 0.9, "in_ωB97M-V": {"set_by": "the products' parting", "ΔH_kJ_per_mol": 199, "log10_of_the_prefactor_of_exp(−ΔH/RT)_per_s": 18.4}}, "400 °C": {"log10_of_the_rate_per_s": {"ωB97M-V": 3.0, "PBE0-D3(BJ)": 3.7, "r²SCAN-D4": 2.9, "ωB97M(2)": 2.9, "CCSD(T)": 2.9}, "spread_across_methods_in_powers_of_ten": 0.8, "in_ωB97M-V": {"set_by": "the products' parting", "ΔH_kJ_per_mol": 197, "log10_of_the_prefactor_of_exp(−ΔH/RT)_per_s": 18.3}}}, "species": [{"species": "[InH2(OH)]2", "name": "dihydrido(hydroxo)indium dimer", "formula": "H6In2O2", "spin": "singlet", "starts_relaxed": {"by the learned potential": 64, "by DFT, until clearly higher": 2}, "in_PBE0-D3(BJ)": {"bonds_to_the_centre": [{"ligand": "H", "count": 4, "distances_Å": {"In–H": 1.713}, "bond_order": 0.91, "relaxed_force_constant_N_per_m": 196, "ligand's_intrinsic_charge_e": -0.18}, {"ligand": "OH", "count": 2, "binds": "bridging", "distances_Å": {"In–O": [2.164, 2.166]}, "sum_of_those_bonds'_orders": 0.89, "ligand's_intrinsic_charge_e": -0.45}], "angles_degrees": {"H–In–H": [135], "H–In–O": [105, 109], "O–In–O": [79]}, "distance_between_the_centres_Å": 3.341, "bond_order_between_the_centres": 0.03, "centre's_charge_e": {"intrinsic": 0.82, "Bader": 1.39}, "dipole_moment_D": 0.01, "highest_filled_level_eV": -7.89, "orbital_gap_eV": 6.87, "zero_point_energy_kJ_per_mol": 139.6, "entropy_at_298_K_J_per_mol_K": 372, "strongest_harmonic_infrared_bands_[cm⁻¹,km/mol]": [[422, 331], [502, 234], [574, 193], [589, 218], [1851, 498]], "atoms_Å": "In 0.000 0.000 0.000; H -0.277 -1.251 -1.137; H 0.763 1.534 -0.037; O -1.842 0.164 1.128; H -2.603 -0.247 0.717; In -1.250 -0.715 3.014; H -0.972 0.539 4.148; H -2.014 -2.247 3.062; O 0.589 -0.888 1.885; H 1.350 -0.480 2.299"}}, {"species": "InH2(OH)", "name": "dihydrido(hydroxo)indium", "formula": "H3InO", "spin": "singlet", "starts_relaxed": {"by the learned potential": 24, "by DFT, until clearly higher": 3}, "in_PBE0-D3(BJ)": {"bonds_to_the_centre": [{"ligand": "H", "count": 2, "distances_Å": {"In–H": 1.706}, "bond_order": 0.93, "relaxed_force_constant_N_per_m": 202, "ligand's_intrinsic_charge_e": -0.17}, {"ligand": "OH", "count": 1, "distances_Å": {"In–O": 1.994}, "bond_order": 0.83, "relaxed_force_constant_N_per_m": 290, "ligand's_intrinsic_charge_e": -0.5}], "angles_degrees": {"H–In–H": [134], "H–In–O": [111, 115]}, "centre's_charge_e": {"intrinsic": 0.86, "Bader": 1.32}, "dipole_moment_D": 1.9, "highest_filled_level_eV": -8.27, "orbital_gap_eV": 6.74, "zero_point_energy_kJ_per_mol": 65.2, "entropy_at_298_K_J_per_mol_K": 276, "strongest_harmonic_infrared_bands_[cm⁻¹,km/mol]": [[406, 94], [541, 311], [793, 81], [1835, 144], [1873, 155]], "atoms_Å": "In 0.000 0.000 0.000; H 0.230 0.297 -1.664; H 0.142 0.962 1.413; O -0.554 -1.888 0.318; H -0.696 -2.103 1.240"}}], "notes_on_the_results": {"remarks": ["The dimer is bridged by 2 OH."]}, "run_times": ["search over shapes, conformers and spins, with the learned potential OrbMol-v2, 2 runs (5 to 10 atoms): 19 to 141 s each on 4 vCPUs (AMD EPYC).", "PBE0-D3(BJ) relaxations and vibrations, in the DFT code, 2 runs (5 to 10 atoms): 107 to 443 s each on 4 vCPUs (AMD EPYC).", "single points in four functionals, with PBE0's charges and bond orders, in the DFT code, 2 runs (5 to 10 atoms): 52 to 114 s each on 4 vCPUs (AMD EPYC).", "PBE0 single points without and with spin–orbit coupling, in the DFT code, 2 runs (5 to 10 atoms): 10 s each on 4 vCPUs (AMD EPYC).", "CCSD(T) in a triple-zeta basis, and MP2 in a quadruple-zeta one, in the DFT code (10 atoms): 40 s on 16 vCPUs (AMD EPYC).", "CCSD(T) in a triple-zeta basis, and MP2 in a quadruple-zeta one, in the DFT code (5 atoms): 12 s on 8 vCPUs (AMD EPYC)."]}